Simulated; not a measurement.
{"formula": "Ba2Ta2O7", "space_group": "Cmcm", "property": "quasiparticle band gap", "method": {"name": "G₀W₀ from r²SCAN, without phonons or spin–orbit coupling, but for the values that name the coupling", "program": "our DFT code", "known_error": "In our tests on 47 oxides of early transition metals, G₀W₀ from r²SCAN was nearly always too wide: by 0.3 eV on average against ten band gaps, and by 1.2 against 37 edges of absorption. With Ti, V or Cr that is probably partly because our basis is incomplete."}, "notes": ["For the gap with spin–orbit coupling, each band edge is moved as the coupling moves it in r²SCAN.", "Excitons absorb light below this gap: by some tens of meV in a covalent semiconductor, by up to several tenths of an eV in an oxide, and by 1 to 4 eV where molecular ions or separate groups, such as NO₂⁻ or VO₄³⁻, hold them.", "Our DFT code gives the quasiparticle levels, and our own scripts extrapolate them in plane waves and k-points and interpolate them onto a denser mesh of k-points.", "Coordinates of k are in the reciprocal axes of the conventional cell."], "caution": "Some of these results are doubtful; see the notes after them.", "structure": {"cell": {"a": 4.042, "b": 27.365, "c": 5.882}, "sites": [["Ba", "4c", 0, 0.2962, 0.25], ["Ba", "4c", 0, 0.5528, 0.25], ["Ta", "4c", 0, 0.1614, 0.25], ["Ta", "4c", 0, 0.9436, 0.25], ["O", "4a", 0, 0, 0], ["O", "4c", 0, 0.45, 0.25], ["O", "4c", 0, 0.6518, 0.25], ["O", "8f", 0, 0.1012, 0.5022], ["O", "8f", 0, 0.2071, 0.022]], "relaxed_in": "r²SCAN", "starting_structure": "a calculated one from the Materials Project"}, "values": {"band_gap_eV": 4.95, "gap_type": "indirect, but nearly direct", "valence_top_at": "near k = (0.2, 0, 0)", "conduction_bottom_at": "Γ", "least_direct_gap_eV": 4.98, "least_direct_gap_at": "Γ", "numerical_error_eV": 0.08, "quasiparticle_weight_at_valence_top": 0.76, "quasiparticle_weight_at_conduction_bottom": 0.81, "gap_between_the_same_states_in_r²SCAN_eV": 3.5, "gap_between_the_same_states_with_bare_exchange_eV": 13.4, "band_gap_with_spin_orbit_eV": 4.87, "least_direct_gap_with_spin_orbit_eV": 4.9}, "ground_state": {"method": "r²SCAN", "program": "our DFT code", "energy_above_hull_meV_per_atom": 14, "band_gap_eV": 3.46, "band_gap_with_spin_orbit_eV": 3.38, "magnetic_order": "none"}, "notes_on_the_results": {"notes": ["Other k-points, in another valley or along a flat band, lie so near an edge in energy that whether the gap is direct is too close to tell. Taken at face value, the valence band is 0.02 eV lower at the zone-boundary point k = (0.5, 0.5, 0) than at a point near k = (0.2, 0, 0).", "In r²SCAN the valence-band top is at Γ, where G₀W₀'s band is too near its own top to tell which is higher.", "On 15 k-points, with the screening and the empty bands cut off at 100 eV, G₀W₀'s gap is an unconverged 4.67 eV. Extrapolating the mesh, from 9 and 15 points, changes that by −0.03 eV. Extrapolating the basis, by runs with harder PAW files and cutoffs of up to 260 eV on a coarser mesh, and by a remainder that is fitted to higher cutoffs in small cells, changes it by +0.31 eV. An edge lies between the mesh's points, where the correction is interpolated. The numerical error is about ±0.08 eV, mostly from the basis.", "The remaining notes are on the crystal's structure and ground state.", "Only estimates put some other structures of this formula higher, so one may still be lower. They rest partly on a stored DFT result in VASP's r²SCAN, shifted by a fit to the scale of our DFT code's r²SCAN, and partly on a structure that a learned potential relaxed, and DFT didn't."]}, "run_times": {"this_property": ["Our DFT code, G₀W₀@r²SCAN quasiparticle energies with their ground state, 2 runs (22 atoms, 827 bands, 100 eV screening cutoff): 49 s (9 k-points) and 75 s (2×2×2 k-mesh) on 4 vCPUs (AMD EPYC).", "Our DFT code, G₀W₀@r²SCAN quasiparticle energies with their ground state, 3 runs (22 atoms): from 32 s (15 k-points, 827 bands, 100 eV screening cutoff) to 2.6 min (2×2×2 k-mesh, 1,682 bands, 165 eV screening cutoff) on 16 vCPUs (AMD EPYC), summing to 3.9 min.", "Our DFT code, G₀W₀@r²SCAN quasiparticle energies with their ground state (22 atoms, 2×2×2 k-mesh, 3,213 bands, 260 eV screening cutoff): 5.1 min on 60 vCPUs (Intel Xeon).", "Our DFT code, r²SCAN single point with band energies (22 atoms, 40 k-points, bands at 5 k-points): 12 s on 4 vCPUs (AMD EPYC).", "Our DFT code, r²SCAN+SOC single point with band energies (22 atoms, 40 k-points, with a search for the band edges over many further k-points): 22 s on 16 vCPUs (AMD EPYC).", "Together these used 6.4 vCPU-hours."]}}